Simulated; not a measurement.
{"formula": "Y3Al2Ge4", "space_group": "C2/m", "property": "optical response and colour of a metal", "method": {"name": "r²SCAN", "program": "dft", "known_error": "In our tests on 21 metals, its reflectance near 633 nm missed the measured one by 4 percentage points in the median, but by 19 to 28 in copper, TiN and AuAl₂, and in an earlier test by 38 in VN."}, "notes": ["The spectrum is that of independent particles, without local fields or spin–orbit coupling. The free electrons' damping isn't calculated, but taken as 0.1 eV. The transitions between bands are smeared by 0.1 eV, and their lifetimes, which would smooth peaks and dips, are left out.", "A reflectance is a flat surface's at normal incidence, and the colour is that of its mirror reflection in daylight. They and ε are means over polarisations. The film is free-standing and has that mean ε, and the sunlight is AM1.5G. The sphere is far smaller than the wavelength, and a value for a range is a mean over photon energy.", "The lowest plasmon is taken as the first energy at which ε₁ rises through zero with an ε₂ under 2, or under 5 if that zero is sharp. The strongest peak of energy loss can lie far higher. Over 8 eV ε₁ often grazes zero, so the plasmon can be many eV wide, and another zero could have counted. Its energy hasn't been tested against measurement."], "structure": {"cell": {"a": 15.077, "b": 4.146, "c": 6.717, "beta": 112.08}, "sites": [["Y", "2a", 0, 0, 0], ["Y", "4i", 0.1351, 0, 0.578], ["Al", "4i", 0.3283, 0, 0.0193], ["Ge", "4i", 0.2104, 0, 0.2221], ["Ge", "4i", 0.5002, 0, 0.693]], "relaxed_in": "r²SCAN", "starting_structure": "a calculated one from the Alexandria database"}, "values": {"unscreened_plasma_energy_of_free_electrons_eV": 2.79, "least_unscreened_plasma_energy_over_polarisations_eV": 2.17, "polarisation_of_plasmon_and_onset": "in the direction in which the crystal conducts best", "lowest_plasmon_eV": 15.23, "interband_onset_eV": null, "reflectance_percent": {"450 nm": 49, "550 nm": 50, "633 nm": 49, "650 nm": 48}, "permittivity_at_633_nm": {"ε1": 12, "ε2": 20}, "interband_ε2": {"0.5 eV": 31, "0.75 eV": 18, "1 eV": 17, "1.25 eV": 17, "1.5 eV": 18, "2 eV": 20, "3 eV": 17, "5 eV": 10}, "colour_CIELAB": {"L*": 76, "a*": -2, "b*": 0, "C*": 2}, "sunlight_absorbed_by_an_opaque_piece_percent": 51, "daylight_through_a_10_nm_film_percent": 21, "width_of_hyperbolic_range_eV": 0.0, "absorption_of_a_small_sphere_in_water_um2_per_um3": {"400 to 700 nm": 11, "700 to 1350 nm": 4.5}, "mean_interband_ε2_from_800_to_2500_nm": 19}, "ground_state": {"method": "r²SCAN", "program": "dft", "energy_above_hull_meV_per_atom": 0, "magnetic_order": "none"}, "notes_on_the_results": {"notes": ["The free electrons' plasma energy is 2.79 eV (3.2 along c, 2.9 along b and 2.2 perpendicular to the bc plane). The plasmon is given for light polarised in the direction in which the crystal conducts best. That polarisation's ε₁ first rises through zero at 0.77 eV, but with an ε₂ of 23 that is too damped to count as a plasmon. The lowest zero that is sharp, or has little loss, is the plasmon at 15.23 eV.", "Up to 8 eV, the mean ε₂ of the transitions between bands has a local peak of 21 at 2.4 eV. For light polarised in the direction in which the crystal conducts best, the ε₂ of the transitions between bands is already over 1 at 0.3 eV, the lowest energy that is looked at, so no onset is given. A clear window, in which it stays under 1 just above the plasmon, is looked for only where the plasmon lies under 5 eV.", "At 633 nm, depending on the polarisation, the reflectance runs from 46 to 51%, a contrast of 5 points.", "The absorption of a small sphere of it in water has no strong, clear peak between 0.5 and 5 eV, but rises to 52 μm² per μm³ by 5 eV. The sphere's plasmon needs ε₁ near −3.5 and a small ε₂.", "From 0.36 eV to 0.79 eV, ε₁ is negative for one polarisation and positive for another, and that is the widest of several such stretches. But to count as hyperbolic it has to be larger in size than ε₂ in both, and no such range is 0.05 eV wide. Within that stretch it comes nearest at 0.61 eV, where ε is −8.7 + 24i along b and 8.9 + 23i nearly perpendicular to the bc plane."]}, "run_times": {"this_property": ["r²SCAN single point with independent-particle optics (9 atoms, 405 k-points, 71 empty bands, k·p interpolation between the k-points): 6.6 min on 16 vCPUs (AMD EPYC)."]}}